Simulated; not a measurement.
{"formula": "Sr2Mg3Rh2", "space_group": "C2/m", "property": "electric field gradients and quadrupole couplings", "method": {"name": "r²SCAN", "program": "dft", "known_error": "In our tests on 74 crystals, 83 quadrupole couplings of various elements lay typically 10% from the measured ones, and within 25% four times in five, though small ones can be far off."}, "notes": ["The gradients are for atoms at rest. Vzz is the tensor's principal value of largest size. A coupling is the size of eQVzz/h, for the isotope's tabulated quadrupole moment Q (Stone, IAEA, INDC(NDS)-0833, 2021). A site's number counts its element's sites in the structure's order."], "caution": "Some of these results are doubtful; see the notes after them.", "structure": {"cell": {"a": 11.204, "b": 4.334, "c": 7.765, "beta": 116.74}, "sites": [["Sr", "4i", 0.3608, 0, 0.2184], ["Mg", "2a", 0, 0, 0], ["Mg", "4i", 0.1527, 0, 0.4295], ["Rh", "4i", 0.3666, 0, 0.798]], "relaxed_in": "r²SCAN", "starting_structure": "a calculated one from the Alexandria database"}, "values": {"sites": {"Sr": {"Vzz_1e21_V_per_m2": -6.66, "asymmetry": 0.63, "isotope": "87Sr", "quadrupole_coupling_size_MHz": 49.1, "highest_NQR_line_MHz": 7.92}, "Mg1": {"Vzz_1e21_V_per_m2": 2.4, "asymmetry": 0.23, "Vzz_axis": "at 88° to its shortest bond (to Rh)", "isotope": "25Mg", "quadrupole_coupling_size_MHz": 11.5, "highest_NQR_line_MHz": 3.43}, "Mg2": {"Vzz_1e21_V_per_m2": 1.65, "asymmetry": 0.51, "Vzz_axis": "at 74° to its shortest bond (to Rh)", "isotope": "25Mg", "quadrupole_coupling_size_MHz": 7.95, "highest_NQR_line_MHz": 2.28}, "Rh": {"Vzz_1e21_V_per_m2": -5.16, "asymmetry": 0.77}}}, "ground_state": {"method": "r²SCAN", "program": "dft", "energy_above_hull_meV_per_atom": 22, "magnetic_order": "none"}, "notes_on_the_results": {"notes": ["At Sr and Rh, a coarser mesh of k-points may change the gradient by up to a quarter, or by 0.04 × 10²¹ V/m² where it is small."]}, "run_times": {"this_property": ["r²SCAN single point with electric field gradients, 2 runs (7 atoms): 13 s (1,152 k-points) and 28 s (2,700 k-points) on 16 vCPUs (AMD EPYC)."]}}